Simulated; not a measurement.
{"fragment": "CH2CH2OH", "formula": "C2H5O", "covered_by": "(MeCp)*, 3 in the cell, or 1.9 a nm²", "abbreviations": {"MeCp": "methylcyclopentadienyl, C6H7"}, "face": "Ru(0001)", "about": "Part of a network of reactions for the thermal atomic layer deposition of Ru on itself. The slab was cut from the crystal at rev-vdW-DF2's lattice (a = 2.711, c = 4.276 Å), and is 6.4 Å thick, with its lowest 50% of atoms held. In rev-vdW-DF2's tests of this slab with Cl, CO and an adatom, a finer k-mesh than the energies' moved an energy of adsorption by up to 0.01 eV (0.5%), a wider cell (where the site was the same) by 0.01 eV (0.6%), and more held layers by 0.07 eV (3.3%), where the percentages are of those energies' mean size.", "method": "Plane-wave PAW DFT in our DFT code. rev-vdW-DF2 made the structures and vibrations, from starts that learned potentials proposed, and r²SCAN+rVV10, optB88-vdW and RPBE are single points on those structures. optB88-vdW is close kin to rev-vdW-DF2, so their agreement shows little. RPBE has no dispersion, so it binds large fragments too weakly, to the slab and to each other. A star marks what is adsorbed. Energies are electronic, with no zero-point energy unless they say so. PET-MAD ran with D3 dispersion. The slab is Ru100, with its lowest 50 atoms held, in a cell of 1.59 nm² by 22.5 Å, with a dipole correction. Its k-mesh is 2×2 shifted for structures and 3×3 shifted for energies, which are extrapolated from a Gaussian smearing of 0.2 eV. Each energy had a search for lower electronic states. rev-vdW-DF2's also tested for a magnet, and the other methods have spin only where it found one. In a bond or a structure the slab's atoms are marked (s) and the layer's (l), and z is from the slab's highest atom under the layer alone. Atoms count as bonded within 1.22 times the sum of their covalent radii plus 0.1 Å, and hollows of different stacking aren't told apart. Wavenumbers are with the slab held still, so by the reduced mass the stretch of a bond to one of its atoms is too low, by up to about half where that atom is much the lighter. The layer is held still too, so the stretch of a heavy atom's bond to one of its light atoms can be several times too low. The layer's copies are spectators, and whatever the equation names is added to them. Every structure has that same count, which stay whole on the slab but are arranged anew, and its energy is taken against the layer alone, as its own search arranged it, which needn't be the lowest way. What is added can squeeze the spectators into the rest of a small cell, which can cost more than on a wide face at this coverage. Only a metal atom that is added, bare or in a complex, may bond to spectators, and not if one of its ligands is their like. Any other bond to one counts as another species, and so as another step. Whether such a layer would form, or last at a process's temperature, isn't tested here.", "the_layer_alone_in_rev-vdW-DF2": {"copies_by_their_bonds": {"C to 1 Ru (×5)": 2, "C to 1 Ru (×4); C to 2 Ru": 1}}, "known_errors": ["Against 9 binding energies of H, O and small molecules on Ru, Rh and Ir, derived from measurements, the mean absolute error was 0.33 eV (29% of the mean size) in rev-vdW-DF2, 0.49 (43%) in r²SCAN+rVV10, 0.33 (29%) in optB88-vdW and 0.29 (25%) in RPBE. In rev-vdW-DF2, all of them were too strong. RPBE's error is mostly that of NH₃ and two alkanes, which it binds too weakly or not at all. In rev-vdW-DF2, 7 differences between them of over 0.2 eV (0.61 on average) were 25% off, and 100% had the right sign. So rev-vdW-DF2 missed our pass mark (0.2 eV and 25%, with differences under 50% off and 85% right in sign). Trends between faces are barely tested. No measured case had a halogen, a precursor or a large ligand, or was on Mo or a compound.", "That check is of clean faces. Among spectators only two values were checked, water's binding among O on Ru and CO's barrier to burning among O on Rh (with 0.44 of a layer, against the measured 0.5), and the mean absolute error was 0.18 eV (20% of the mean size) in rev-vdW-DF2, 0.33 (37%) in r²SCAN+rVV10, 0.18 (21%) in optB88-vdW and 0.27 (30%) in RPBE. These are too few for a pass.", "A lower arrangement may exist. A fragment that is no step's reactant has seldom had such a start.", "Of 161 random states and tops on covered faces, a search twice as long from another seed found one lower by over 0.1 eV for 29 (18%), by 1.12 eV at most, and only a higher one for 25. It found one for 1 of the 2 that had none.", "In 14 random cases with no spin in the narrower cells, VASP's r²SCAN+rVV10 gave the saddles' heights over their two ends within 0.008 eV of this program's on average (1.0% of their mean size), and 0.04 eV at worst."], "search": "The learned potential PET-MAD relaxed 73 starts, and then 32 changes to the lowest. Some were set aside, as a spectator broke up (9 starts); it bonded to a spectator (5 starts); it broke up (4 starts). Another learned potential relaxed the lowest again. DFT relaxed 4 of the proposed structures.", "reaction": "2 CH4(g) + H2O(g) → CH2CH2OH* + 2.5 H2(g)", "its_energy_eV": {"covered": {"rev-vdW-DF2": 1.46, "r²SCAN+rVV10": 1.51, "optB88-vdW": 1.38, "RPBE": 2.71, "range": "1.33 eV, 75% of their mean size (0.13 eV without RPBE)", "signs": "agree"}, "clean": {"rev-vdW-DF2": 1.19, "r²SCAN+rVV10": 1.17, "optB88-vdW": 1.22, "RPBE": 2.5}}, "rise_from_the_clean_face_eV": {"rev-vdW-DF2": 0.27, "r²SCAN+rVV10": 0.34, "optB88-vdW": 0.16, "RPBE": 0.2, "range": "0.18 eV, 74% of their mean size (0.18 eV without RPBE)", "signs": "agree"}, "in_rev-vdW-DF2": {"bonded": "C to 1 Ru; O to 1 Ru", "bonded_on_the_clean_face": "C to 2 Ru; H to 1 Ru; O to 1 Ru", "bonds_to_the_slab_Å": {"C1–Ru(s)": [2.16], "O7–Ru(s)": [2.25]}, "own_bonds_Å": {"C1–H2": 1.11, "C1–H3": 1.11, "C1–C4": 1.51, "C4–H5": 1.1, "C4–H6": 1.11, "C4–O7": 1.47, "O7–H8": 0.99}, "bader_charge_e": -0.31, "bader_charges_e": {"C1": -0.19, "H2": -0.01, "H3": -0.03, "C4": 0.42, "H5": 0.0, "H6": -0.0, "O7": -1.04, "H8": 0.54}, "work_function_eV": {"the_layer_alone": 3.84, "with_it": 3.67}, "wavenumbers_cm-1": "75 115 128 227 262 381 447 551 610 830 888 991 1037 1056 1204 1276 1328 1377 1420 2869 2884 2913 2929 3415", "to_the_nearest_spectators_Å": ["H3–H(l) 2.51", "H5–H(l) 2.52", "O7–H(l) 2.60"], "structure_Å": "C1 0.00 0.00 2.11; H2 -0.83 -0.64 2.47; H3 -0.21 1.02 2.48; C4 1.29 -0.51 2.71; H5 1.43 -1.59 2.51; H6 1.34 -0.35 3.81; O7 2.48 0.11 2.15; H8 2.36 1.09 2.18; Ru(s) -0.10 -0.02 -0.05; Ru(s) 2.60 0.00 -0.10; H(l) -0.31 3.53 2.55; H(l) -0.22 -3.49 2.52; H(l) 4.99 0.70 2.50"}, "notes": ["Some of the clean face's values are from a cell of another width."], "run_times": ["a search for a fragment's layers with the learned potential PET-MAD (217 atoms): 6,153 s on 16 vCPUs (AMD EPYC).", "anneals by molecular dynamics, and relaxations with a learned potential, and not DFT (139 atoms): 61 s on one shared H100.", "relaxations with a learned potential, and not DFT, 2 runs (139 to 147 atoms): 2 to 3 s each on one shared H100.", "rev-vdW-DF2 relaxation of a slab in our DFT code, 8 runs (139 to 147 atoms): 289 to 1,399 s each on 16 vCPUs (AMD EPYC, Intel Xeon).", "rev-vdW-DF2 single point on a slab in our DFT code, with a search for lower electronic states, 4 runs (139 to 147 atoms): 71 to 1,580 s each on 16 vCPUs (AMD EPYC, Intel Xeon).", "a search for a fragment's poses with the learned potential PET-MAD (108 atoms): 520 s on 16 vCPUs (Intel Xeon).", "a search for a fragment's poses among spectators with the learned potential PET-MAD (147 atoms): 713 s on 16 vCPUs (Intel Xeon).", "r²SCAN+rVV10 single point on a slab in our DFT code, with a search for lower electronic states, 2 runs (139 to 147 atoms): 377 to 675 s each on 16 vCPUs (AMD EPYC).", "optB88-vdW single point on a slab in our DFT code, with a search for lower electronic states, 2 runs (139 to 147 atoms): 109 to 137 s each on 16 vCPUs (AMD EPYC, Intel Xeon).", "RPBE single point on a slab in our DFT code, with a search for lower electronic states, 2 runs (139 to 147 atoms): 64 to 85 s each on 16 vCPUs (AMD EPYC).", "rev-vdW-DF2 force constants of an adsorbate by finite differences in our DFT code, 2 runs (147 atoms): 783 to 1,064 s each on 16 vCPUs (AMD EPYC)."]}